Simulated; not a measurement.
{"formula": "MnP2O7", "space_group": "P6_3/m", "property": "electric field gradients and quadrupole couplings", "method": {"name": "r²SCAN+U (U = 1.7 eV on Mn)", "program": "dft", "known_error": "In our tests on 74 crystals, none a known magnet or with a U, 83 quadrupole couplings lay typically 10% from the measured ones, but small ones can be far off, and in four salts with nearly degenerate d orbitals Fe's Mössbauer splittings were mostly 1.6 to 3 times too large."}, "notes": ["The gradients are for atoms at rest. Vzz is the tensor's principal value of largest size. A coupling is the size of eQVzz/h, for the isotope's tabulated quadrupole moment Q (Stone, IAEA, INDC(NDS)-0833, 2021). A site's number counts its element's sites in the structure's order.", "The gradients are those of the magnetic state, whose order, uneven filling of the orbitals or slight distortion can give a site a gradient or an asymmetry that the structure's symmetry forbids. Where it makes a site's atoms differ, the largest is given. An NQR line leaves out the hyperfine field of that order, which would split it.", "The remaining notes are on the crystal's structure and ground state.", "In our tests on oxides, the gap in r²SCAN with a U missed measured ones by 0.5 eV on average, and was about as often too wide as too narrow.", "r²SCAN+U can choose the wrong magnetic order, or give one to a crystal that really has none."], "caution": "The crystal's structure or ground state is in some doubt; see the notes after the results.", "values": {"sites": {"Mn": {"Vzz_1e21_V_per_m2": -0.65, "asymmetry": 0.0, "Vzz_axis": "along c", "isotope": "55Mn", "quadrupole_coupling_size_MHz": 5.16, "highest_NQR_line_MHz": 1.55}, "P": {"Vzz_1e21_V_per_m2": 4.82, "asymmetry": 0.0}, "O1": {"Vzz_1e21_V_per_m2": 16.0, "asymmetry": 0.0, "isotope": "17O", "quadrupole_coupling_size_MHz": 9.89, "highest_NQR_line_MHz": 2.97}, "O2": {"Vzz_1e21_V_per_m2": 11.3, "asymmetry": 0.46, "isotope": "17O", "quadrupole_coupling_size_MHz": 7.0, "highest_NQR_line_MHz": 2.02}}}, "structure": {"cell": {"a": 4.795, "c": 12.298}, "sites": [["Mn", "2b", 0, 0, 0], ["P", "4f", "1/3", "2/3", 0.1225], ["O", "2c", "1/3", "2/3", 0.25], ["O", "12i", 0.0527, 0.3409, 0.0897]], "relaxed_in": "r²SCAN+U (U = 1.7 eV on Mn)", "starting_structure": "a calculated one from the Materials Project"}, "ground_state": {"method": "r²SCAN+U", "program": "dft", "energy_above_hull_meV_per_atom": 9, "magnetic_order": "ferromagnetic", "kind_of_order_is_decided_in_this_method": false}, "notes_on_the_results": {"notes": ["By Löwdin's projections, Mn's d orbitals hold 4.85 electrons, and dxy + dx²−y² − (dxz + dyz)/2 − dz² is −0.01, with z along the axis of Vzz. These counts move charge from anions to cations, so they compare only between sites with like neighbours, and to about 0.03 electron. A positive imbalance makes Vzz more positive, but uneven p orbitals, which aren't counted, often outweigh it.", "The remaining notes are on the crystal's structure and ground state.", "The crystal lies 9 meV per atom above another structure of this formula, one from the Materials Project in space group P-1.", "The magnetic order is undecided, since the lowest states are too close to rank with confidence.", "The gap depends on the order: in r²SCAN+U and on the same k-points, another state, with opposed spins and no net moment, has a gap that is 0.08 eV wider."]}, "run_times": {"this_property": ["r²SCAN+U single point with electric field gradients (20 atoms, 256 k-points, spin-polarised): 15 s on 16 vCPUs (AMD EPYC).", "r²SCAN+U single point (20 atoms, 256 k-points, spin-polarised): 18 s on 16 vCPUs (AMD EPYC).", "Together these used 8.8 vCPU-minutes."]}}